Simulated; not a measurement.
{"formula": "Ba2Nb2O7", "space_group": "Cmc2_1", "property": "point defect", "of": {"defect": "Cl on O's site", "site_is_one_of": [["O", "4a", 0, 0.0531, 0.5242], ["O", "4a", 0, 0.1527, 0.9833], ["O", "4a", 0, 0.2873, 0.6632], ["O", "4a", 0, 0.2968, 0.2116], ["O", "4a", 0, 0.3906, 0.7828], ["O", "4a", 0, 0.403, 0.2788], ["O", "4a", 0, 0.4941, 0.7899]]}, "method": {"name": "HSE06 supercell at one k-point, with the atoms held where r²SCAN left them after a search in PBEsol, and corrected for its size", "program": "VASP 6.6.1, with our DFT code for the band gap and the permittivities, and pydefect 0.10.1 for the correction"}, "notes": ["Only the nearest neighbours are listed, so longer bonds may be left out.", "In such a compound of Nb, HSE06's gap may be too wide as well as too narrow, and the levels' depths err with it.", "The remaining notes are on the crystal's structure and ground state.", "In a wide-gap oxide of Ti, V, Nb, Ta, Mo or W, the gap in r²SCAN is typically 0 to 15% below the measured edge of absorption, by our tests."], "caution": "Some of these results are doubtful; see the notes after them.", "structure": {"cell": {"a": 4.018, "b": 27.277, "c": 6.019}, "sites": [["Ba", "4a", 0, 0.0514, 0], ["Ba", "4a", 0, 0.2008, 0.4276], ["Nb", "4a", 0, 0.3364, 0.451], ["Nb", "4a", 0, 0.4389, 0.9934], ["O", "4a", 0, 0.0531, 0.5242], ["O", "4a", 0, 0.1527, 0.9833], ["O", "4a", 0, 0.2873, 0.6632], ["O", "4a", 0, 0.2968, 0.2116], ["O", "4a", 0, 0.3906, 0.7828], ["O", "4a", 0, 0.403, 0.2788], ["O", "4a", 0, 0.4941, 0.7899]], "relaxed_in": "r²SCAN", "starting_structure": "a guess, made by putting other elements into another crystal's structure, and relaxing or resizing it with learned potentials"}, "values": {"host_band_gap_eV": 4.26, "stable_charges": null, "transition_levels": [{"charges": "+1/0", "above_valence_band_eV": null, "below_conduction_band_eV": null}]}, "ground_state": {"method": "r²SCAN", "program": "our DFT code", "energy_above_hull_meV_per_atom": 10, "magnetic_order": "none"}, "notes_on_the_results": {"notes": ["Charges from +1 to −1 were calculated, in a supercell of 88 atoms whose images lie 10.0 Å apart. There, at one mean-value k-point, away from Γ, VASP relaxed twelve defect structures with PBEsol, and then, with r²SCAN, the best at each charge that the defect held. A relaxation stops, often at its first step in the second functional, once it is predicted to gain under 4 meV more in the first or 8 meV in the second, and that gain is counted. One that runs out of steps may have up to 50 meV left. The size correction (after Kumagai and Oba) uses a static permittivity of 25 to 195 by axis. Of the seven sites that O has, only three were calculated.", "VASP then ran HSE06 on three of the defect's structures and on the perfect cell, with the atoms held. Those are the states that were stable in r²SCAN or might become so, and the hybrid hasn't tested any other charge. The valence-band top is the perfect cell's highest level, moved by r²SCAN's step from its k-point to the true top, and the gap of 4.3 eV is HSE06's by our DFT code.", "The study in r²SCAN has these doubts. An electron traps itself beside it by 0.35 eV, and in the perfect crystal by 0.32 eV, so the defect hardly binds it, and the energy and levels at a charge of 0 aren't counted. The hybrid ran only on its structures, so a level beside a charge of 0 isn't settled here either.", "As the Fermi level rises through the gap, the defect's charge seems to go from +1 to 0. (+1/0) isn't settled: at a charge of 0, the study in r²SCAN, with self-interaction taken out, traps its electron, and the hybrid binds it less than that study does, and by under 0.6 eV if at all, on a structure from that study. It isn't known whether the defect can turn negative.", "Counting from the valence-band top, the study from r²SCAN's energies, in the same gap, has (+1/0) at 3.91 eV. That study's energy at a charge of 0 isn't plain r²SCAN's, whose self-interaction tends to spread a carrier. The trapped electron's energy is taken from its orbital, as calculated in the same structure without that carrier. Not all of that study's levels are settled.", "At a charge of +1, it has 2 Nb at 2.41 Å, 6 O at 2.77 to 2.94 Å and 3 Ba at 2.94 to 3.25 Å, where O had 2 Nb at 2.04 Å, 2 Ba at 2.77 to 2.98 Å and 6 O at 2.80 to 2.93 Å, and lies 0.4 Å off the site.", "With self-interaction taken out, the study in r²SCAN traps an electron 0.35 eV from the conduction-band bottom, at a charge of 0. Methods can differ by half an eV or more on such a carrier, even on one structure.", "It didn't settle on every site, so a lower one may have been missed. At a charge of −1 the extra electrons spread widely from each of the search's usual starting structures that settled in PBEsol, whose conduction band lies too low. A DX centre isn't ruled out.", "These further numbers aren't settled. A state at a charge of 0 isn't counted, since a carrier is bound less than in r²SCAN with its self-interaction taken out. If it is counted, then by HSE06's own states, at +1 and 0, (+1/0) lies 0.25 eV below the conduction-band bottom.", "No starting structure put a second electron into the first one's distortion, so a state with two may lie lower than any here, which would deepen its level or add one."], "on_the_method": {"known_error": "Twenty donors' levels were 0.13 eV from measured ones on average, but the eight deeper than 0.1 eV were 0.3 off and the worst 1.2."}}, "run_times": {"this_property": ["Our DFT code, r²SCAN single point (22 atoms, 40 k-points): 19 s on 4 vCPUs (AMD EPYC).", "Our DFT code, HSE06 single point (22 atoms, 36 k-points): 82 s on 16 vCPUs (AMD EPYC).", "Our DFT code, r²SCAN single point with band energies (22 atoms, 100 k-points, bands at 4 k-points): 35 s on 4 vCPUs (AMD EPYC).", "Our DFT code, r²SCAN DFPT Γ-point phonons, permittivity and Born charges with their ground state (22 atoms, 40 k-points, further k-points of its own for the field's response): 1.8 min on 16 vCPUs (AMD EPYC).", "Our DFT code, r²SCAN DFPT Γ-point phonons with their ground state (22 atoms, 120 k-points): 3.3 min on 16 vCPUs (AMD EPYC).", "pydefect, finite-size charge corrections, 17 runs: 2 to 5 s each on 4 vCPUs, summing to 58 s.", "Its runs, timed or not, include those on the perfect crystal, and the semilocal search for the defect's structures."]}}